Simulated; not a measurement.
{"formula": "C16H14BrNO2", "space_group": "P2_1", "property": "refractive index and optical absorption", "method": {"name": "r²SCAN+rVV10 by independent particles, moved to HSE06's gap, without excitons, local fields, phonons or spin–orbit coupling", "program": "dft", "known_error": "In our tests on three crystals of molecules or rare-gas atoms the refractive index was 6 to 9% too high, partly because their relaxed cells are denser than the measured ones."}, "notes": ["Local fields, which are strong in a molecule or a molecular ion, would lower the index most along its bonds, and can halve the birefringence, though they hardly changed a carbonate's.", "The onsets rest on HSE06's gap, which is too narrow in such crystals, and leave out excitons, which lower a real edge and so take back much of that error, or reverse it. In our two tests, that gap lay 0.3 and 0.4 eV above the measured edge of absorption.", "The remaining notes are on the crystal's structure and ground state.", "In a crystal of molecules, the gap in r²SCAN+rVV10 was typically 35 to 45% narrower than by G₀W₀ in our tests."], "values": {"refractive_index_at_long_wavelengths": 1.74, "electronic_permittivity": 3.03, "refractive_index_at_589_nm": 1.78, "refractive_index_at_589_nm_by_polarisation": {"at 12° from c": 1.71, "along b": 1.81, "at 19° from a": 1.82}, "birefringence_at_long_wavelengths": 0.098, "birefringence_at_589_nm": 0.105, "abbe_number": 27, "onset_of_direct_absorption_at_1_per_μm_eV": 4.74, "onset_above_band_gap_eV": 0.07, "onset_of_direct_absorption_at_10_per_μm_eV": 5.07, "direct_absorption_at_589_nm_per_μm": 0, "efficiency_of_an_ideal_solar_cell_0.5_μm_thick_by_direct_absorption_percent": 0.0}, "structure": {"cell": {"a": 5.828, "b": 7.818, "c": 15.198, "beta": 97.24}, "sites": [["C", "2a", -0.0018, 0, 0.2282], ["C", "2a", 0.0344, 0.2746, 0.4209], ["C", "2a", 0.0816, 0.6129, 0.3848], ["C", "2a", 0.0839, 0.799, 0.3635], ["C", "2a", 0.0856, 0.6757, 0.1368], ["C", "2a", 0.111, 0.1083, 0.1625], ["C", "2a", 0.1494, 0.8757, 0.6155], ["C", "2a", 0.1539, 0.5522, 0.0796], ["C", "2a", 0.1614, 0.8631, 0.2734], ["C", "2a", 0.2342, 0.7295, 0.2109], ["C", "2a", 0.2515, 0.3491, 0.4384], ["C", "2a", 0.2774, 0.5213, 0.4191], ["C", "2a", 0.3591, 0.9431, 0.3357], ["C", "2a", 0.3737, 0.482, 0.0971], ["C", "2a", 0.4521, 0.654, 0.2274], ["C", "2a", 0.477, 0.0298, 0.8287], ["H", "2a", -0.0151, 0.1957, 0.1273], ["H", "2a", 0.0068, 0.1414, 0.4359], ["H", "2a", 0.0602, 0.5817, 0.7208], ["H", "2a", 0.0376, 0.513, 0.022], ["H", "2a", 0.0853, 0.2308, 0.8784], ["H", "2a", 0.0774, 0.3584, 0.6228], ["H", "2a", 0.1581, 0.4368, 0.8036], ["H", "2a", 0.1836, 0.0297, 0.1134], ["H", "2a", 0.2521, 0.1847, 0.1964], ["H", "2a", 0.3206, 0.8208, 0.6318], ["H", "2a", 0.3068, 0.973, 0.8146], ["H", "2a", 0.3995, 0.2748, 0.4667], ["H", "2a", 0.4453, 0.5823, 0.4309], ["H", "2a", 0.4274, 0.1888, 0.7152], ["O", "2a", 0.2827, 0.8891, 0.4122], ["O", "2a", 0.4722, 0.5277, 0.6695], ["N", "2a", 0.1281, 0.0419, 0.6319], ["Br", "2a", 0.4766, 0.3203, 0.0174]], "relaxed_in": "r²SCAN+rVV10", "starting_structure": "a measured one from the Crystallography Open Database"}, "ground_state": {"method": "r²SCAN+rVV10", "program": "dft", "energy_above_hull_meV_per_atom": 251, "magnetic_order": "none"}, "notes_on_the_results": {"notes": ["Every transition is moved up by 0.83 eV, which makes the least direct gap 4.73 eV, as in HSE06. The band gap in HSE06 is 4.67 eV, and without phonons nothing is absorbed between the two.", "The transition across r²SCAN+rVV10's least direct gap, at Γ, is weak: its Kane energy 2|p|²/m is 0.10 eV, as a mean over polarisations. That is summed over the 2 transitions within about 0.03 eV of the lowest. The first transition at that point whose mean Kane energy is 1 eV or more lies 0.42 eV higher.", "Some polarisation reaches 1 per μm at 4.73 eV, and at 5.02 eV all of them do, a spread of 0.29 eV. The first polarisation lies at 15° from a and the last at 39° from a, 24° apart. In between, the strongest absorption falls back to 1.8 per μm, at 4.94 eV.", "Up to 12 eV, the mean ε₂, smoothed by 0.1 eV, has peaks of 4.9 at 5.5 eV, 3.6 at 6.2 eV, 1.4 at 7.7 eV and 2.2 at 9.6 eV.", "The remaining notes are on the crystal's structure and ground state.", "Its volume ends 7% smaller than in the measured structure from which it began. The calculation leaves out thermal and zero-point expansion."]}, "run_times": {"this_property": ["HSE06 single point with band energies (68 atoms, 18 k-points, bands at 7 k-points): 81 s on 32 vCPUs (Intel Xeon).", "r²SCAN+rVV10 single point with independent-particle optics (68 atoms, 30 k-points, 267 bands, k·p interpolation between the k-points): 45 s on 16 vCPUs (AMD EPYC).", "r²SCAN+rVV10 single point with independent-particle optics (68 atoms, 30 k-points, 1 k-point for the optics, 103 empty bands): 75 s on 16 vCPUs (Intel Xeon).", "Together these used 75 vCPU-minutes."]}}